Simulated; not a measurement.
{"material": "amorphous Al₆₁Nb₃₉ oxide", "nominal_atomic_percent": {"Al": 21.11, "Nb": 13.49, "O": 65.4}, "how_its_cells_were_made": "The learned potential PET-MAD-S 1.6 cooled 6 melts of about 99 atoms (starting temperature 3200 to 3800 K) at 71 to 84 K/ps, with its pressure corrected to DFT's, to 45% of their starting temperature, and then to 300 K in a few ps. VASP, in r²SCAN+rVV10 without spin, then relaxed each glass's atoms and volume at 0 K. Springs kept the hot anions from pairing. So fast a quench leaves more disorder than a real glass has, and the composition may really crystallise or unmix.", "cell": "Number 2 of 6. One cell's values scatter about the glass's.", "atoms_in_the_cell": {"Al": 21, "Nb": 13, "O": 64}, "structure": {"method": "A learned potential's quench, last relaxed in r²SCAN+rVV10 by our DFT code.", "cubic_cell_side_angstrom": 10.453, "positions_angstrom": {"Al": [[8.54, 5.26, 7.5], [4.8, 10.24, 5.84], [8.04, 8.52, 0.48], [3.24, 0.88, 4.04], [3.89, 4.19, 4.94], [9.31, 0.83, 1.82], [5.43, 4.26, 7.27], [2.09, 10.25, 7.8], [6.55, 7.4, 8.05], [4.33, 5.8, 2.06], [3.97, 7.87, 4.05], [6.96, 6.65, 2.45], [8.77, 5.19, 4.18], [6.44, 5.49, 9.96], [8.81, 2.92, 5.98], [2.24, 7.7, 1.42], [8.6, 2.97, 9.69], [0.79, 2.98, 0.83], [6.17, 2.23, 4.9], [3.45, 3.2, 1.94], [3.92, 7.86, 7.19]], "Nb": [[7.35, 8.14, 5.52], [1.19, 7.09, 4.59], [3.72, 3.87, 9.69], [9.88, 6.11, 0.16], [6.84, 3.44, 1.72], [0.6, 2.75, 7.82], [5.2, 8.63, 0.13], [10.35, 0.08, 5.04], [2.09, 5.58, 7.08], [2.33, 0.39, 0.82], [6.97, 0.43, 8.43], [1.06, 3.77, 4.25], [9.37, 8.87, 7.82]], "O": [[7.19, 2.07, 9.18], [6.74, 5.25, 8.02], [3.88, 4.99, 6.66], [5.11, 3.06, 0.85], [8.94, 9.2, 5.72], [1.59, 0.55, 4.62], [6.48, 8.25, 1.55], [2.5, 2.53, 0.26], [3.85, 9.6, 4.25], [5.98, 5.51, 1.3], [6.56, 2.39, 3.18], [4.23, 4.3, 3.19], [0.63, 9.52, 7.11], [1.96, 1.55, 7.64], [2.63, 6.96, 8.12], [2.26, 5.21, 4.9], [1.89, 9.37, 1.77], [9.67, 3.34, 4.31], [8.87, 9.78, 1.27], [8.29, 7.05, 7.12], [8.37, 4.72, 5.82], [5.56, 3.75, 5.56], [4.2, 10.13, 0.48], [3.3, 1.44, 2.39], [5.53, 0.47, 7.35], [1.97, 10.23, 9.56], [0.03, 5.69, 3.86], [9.43, 0.69, 3.62], [8.57, 6.9, 1.33], [3.08, 7.4, 5.56], [4.68, 1.32, 4.99], [7.75, 4.38, 10.38], [6.94, 7.18, 9.77], [2.65, 2.82, 4.82], [1.56, 3.46, 2.49], [7.88, 6.96, 4.1], [3.93, 7.39, 0.96], [8.96, 3.41, 7.82], [5.64, 7.37, 6.47], [10.4, 2.61, 9.65], [5.21, 6.84, 3.35], [6.25, 9.47, 5.02], [4.73, 3.06, 8.37], [0.7, 4.11, 6.48], [4.91, 8.12, 8.73], [3.24, 4.81, 1.0], [10.33, 4.5, 0.9], [3.47, 9.58, 6.95], [8.96, 0.18, 8.27], [7.65, 4.83, 2.87], [7.29, 9.01, 7.56], [4.72, 5.39, 9.44], [0.44, 8.68, 4.25], [9.33, 8.2, 9.54], [0.54, 1.28, 1.36], [10.17, 1.69, 6.31], [8.39, 2.29, 1.13], [2.58, 7.1, 3.06], [7.5, 1.82, 5.89], [0.65, 6.75, 6.36], [9.75, 5.64, 8.8], [6.77, 9.79, 9.99], [2.05, 4.22, 8.58], [1.01, 6.99, 0.47]]}}, "density": {"method": "The volume that VASP's r²SCAN+rVV10 gave after the learned potential's quench.", "known_error": "It was 4% from the measured density (root mean square) in 45 oxide glasses and dense films.", "g_per_cm3": 4.07}, "thermal_conductivity": {"method": "Calculated by the harmonic theory of Allen and Feldman, in r²SCAN+rVV10 without spin, by our plane-wave PAW DFT code. That relaxed the cell's atoms again at its volume, to 0.003 eV/Å, and found its force constants by perturbation theory, at 500 eV and Γ. They were interpolated to 4×4×4 wavevectors, with the long-ranged forces of the Born charges. A mode's diffusivity sums its couplings to the others by the heat flux, and we gave that sum's delta function a Gaussian's standard deviation of 1.4 meV, which is four spacings of the lower half of the modes. The modes have Bose–Einstein statistics, and the structure is frozen at every temperature. Anharmonicity, the long free paths of sound waves, any electrons' heat and a film's interfaces are left out.", "known_error": "It usually reads low, and it failed its check on films. For about 55 bulk oxide glasses at room temperature, it gave a median 0.8 of the measured value, and 0.65 to 1.1 for eight in ten. About a quarter of those were measured as diffusivities, which we multiplied by our own heat capacities. For 19 oxide and nitride films the median was 0.8 too, but that range was 0.5 to 1.6, and it predicted the changes between one laboratory's films no better than assuming none. In–Zn and In–Ga–Zn oxides read 0.45 to 0.75, and no oxide of Hf or Zr could be checked. Other temperatures are nearly unchecked, and the cold values can be much lower still, as Si₃N₄'s was at 100 K.", "at_300_k_w_per_m_k": 1.01, "along_x_y_and_z_at_300_k_w_per_m_k": [1.04, 0.966, 1.04], "by_temperature_w_per_m_k": {"100 K": 0.425, "150 K": 0.64, "200 K": 0.804, "250 K": 0.925, "300 K": 1.01, "400 K": 1.13, "500 K": 1.2, "600 K": 1.24}}, "dielectric_response": {"method": "Perturbation theory in r²SCAN+rVV10 by our DFT code, on a shifted 2×2×2 mesh, with the ions' part from the harmonic modes at Γ. One soft mode can dominate that part in a cell.", "known_error": "These weren't themselves checked against measurements. In 356 oxide cells both constants were a median 2% above those of a method in VASP, whose static constant erred by about 25% against measured oxides. That one was 1.6 to 1.8 times too high for five of nine films with much La or Zr, and only 0.4 to 0.6 of the four highest measured constants, those of Nb₂O₅, SrTa₂O₆, LaLuO₃ and a bismuth borate.", "electronic_dielectric_constant": 3.75, "static_dielectric_constant": 15.2, "mean_born_charges_e": {"Al": 3.14, "Nb": 5.31, "O": -2.11}}, "run_times": ["r²SCAN+rVV10 relaxation, perturbation theory with a field and Allen–Feldman sums in our DFT code (98 atoms): 384 s on 16 vCPUs (AMD EPYC)."]}